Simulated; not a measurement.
{"formula": "C2N3S3", "space_group": "P2_1/c", "property": "effective masses", "method": {"name": "r²SCAN+rVV10 without spin–orbit coupling or phonons, as the bare bands' conductivity masses, averaged over each edge's carriers at 300 K", "program": "The DFT code and BoltzTraP2 26.3.1"}, "notes": ["A carrier's mass is the harmonic mean over directions.", "The distance to the next band is the least at one k-point, among the states within 0.1 eV of the edge.", "The masses are averaged over magnetic domains.", "The moments are held in their order, which a real crystal may have lost at 300 K. Another order, even of nearly the same energy, can halve or double a heavy mass.", "The remaining notes are on the crystal's structure and ground state.", "r²SCAN+rVV10 can choose the wrong magnetic order, or give one to a crystal that really has none."], "caution": "Some of these results are doubtful; see the notes after them.", "values": {"electron_mass_mₑ": 5.2, "electron_masses_by_direction_mₑ": {"along b": 2.7, "at 8° from a": 6.1, "at 8° from the normal to the ab plane": 24}, "electron_density_of_states_mass_mₑ": 5.4, "effective_density_of_conduction_states_at_300_K_per_cm3": 3.1e+20, "distance_to_the_next_conduction_band_of_its_spin_eV": 0.0, "hole_mass_mₑ": 13, "hole_masses_by_direction_mₑ": {"along b": 7.2, "along c": 15, "normal to the bc plane": 37}, "hole_density_of_states_mass_mₑ": 9.8, "effective_density_of_valence_states_at_300_K_per_cm3": 7.7e+20, "distance_to_the_next_valence_band_of_its_spin_eV": 0.0}, "structure": {"cell": {"a": 9.33, "b": 3.573, "c": 14.919, "beta": 104.67}, "sites": [["C", "4e", 0.1746, 0.2423, 0.0843], ["C", "4e", 0.3205, 0.1224, 0.6274], ["N", "4e", 0.1503, 0.1919, 0.9943], ["N", "4e", 0.187, 0.192, 0.7566], ["N", "4e", 0.4047, 0.0698, 0.5699], ["S", "4e", 0.0652, 0.1793, 0.1608], ["S", "4e", 0.3035, 0.1858, 0.4661], ["S", "4e", 0.3514, 0.062, 0.7459]], "relaxed_in": "r²SCAN+rVV10", "starting_structure": "a measured one from the Crystallography Open Database"}, "ground_state": {"method": "r²SCAN+rVV10", "program": "dft", "energy_above_hull_meV_per_atom": 438, "magnetic_order": "antiferromagnetic"}, "notes_on_the_results": {"notes": ["The gap of these bands, 0.76 eV, is well under HSE06's, 1.56, so their edges may be other states than the real ones, or have other shapes.", "The magnetic cell is twice as large as the crystal's primitive cell. That folds the bands, so the next band can be the same one, brought from another wavevector.", "The remaining notes are on the crystal's structure and ground state.", "Its volume ends 6% smaller than in the measured structure from which it began. The calculation leaves out thermal and zero-point expansion.", "Where a spin is spread over several atoms, as here, the gap in r²SCAN+rVV10 was typically about half of HSE06's in our tests."], "on_the_method": {"known_error": "We have no test on magnets or on crystals of molecules or on bands as narrow as its electrons' and holes', whose masses depend strongly on the functional, and whose real carriers often hop as small polarons."}}, "run_times": {"this_property": ["r²SCAN+rVV10 single point with band energies, 6 runs (64 atoms, 50 k-points, spin-polarised): from 51 s (bands at 1 k-point) to 4.5 min (bands at 320 k-points) on 16 vCPUs (AMD EPYC), summing to 17 min.", "BoltzTraP2, band interpolation and Boltzmann transport (64 atoms, 16 bands, 361 irreducible k-points): 5 s on 4 vCPUs (Intel Xeon).", "Together these used 4.6 vCPU-hours."]}}